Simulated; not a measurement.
{"formula": "Cu2Si", "space_group": "Immm", "property": "relaxed structure and formation energy", "method": {"name": "r²SCAN", "program": "dft", "known_error": "On alloys and other crystals with few anions or none in our tests, it missed measured formation enthalpies by 0.05 eV per atom and volumes by 1.5% on average. Its competing phases and elements may have used one too. Put on one zero, their energies agreed within 0.13 meV per atom in nine of ten, but about one magnetic run in fifty ended in another state."}, "notes": ["A learned potential took the relaxation's first steps, and DFT finished it. No distortion of lower symmetry was looked for, except any that an order of spins or orbitals brings, so the crystal may be unstable against one.", "The hull is built from a list of measured and predicted phases of these elements, in the same method. Most of those were relaxed by a learned potential and then loosely by DFT, which in a few left the potential's cell as it was.", "In our tests the cohesive energies of 22 transition metals missed by 0.4 eV per atom on average, and a compound carries its elements' errors in proportion.", "The states at the Fermi level are averaged over about 0.1 eV.", "The formation energy is relative to fcc Cu and diamond Si."], "values": {"formation_energy_eV_per_atom": 0.033, "energy_above_hull_meV_per_atom": 101, "cohesive_energy_eV_per_atom": 4.12, "band_gap_eV": 0.0, "states_at_fermi_level_per_eV_per_atom": 0.26, "unenhanced_sommerfeld_coefficient_mJ_per_K2_per_mol_of_atoms": 0.6, "density_g_per_cm3": 7.2, "volume_Å3_per_atom": 11.93, "magnetic_order": "none", "dimensions_of_bonding": 3, "is_polar": false, "nearest_neighbours_Å": {"Cu–Si": 2.46}, "neighbours": {"Cu": "5 Si (1 at 2.46 and 4 at 2.55 Å) and 7 Cu (1 at 2.47, 4 at 2.55 and 2 at 2.73 Å) [cuboctahedron]", "Si": "10 Cu (2 at 2.46 and 8 at 2.55 Å) and 2 Si at 2.73 Å [cuboctahedron]"}, "lowest_mixture_of_other_formulas": [{"formula": "Cu4Si", "space_group": "P2_13", "share_of_atoms": 0.833, "formation_energy_eV_per_atom": -0.081, "structure_is_from": "our own calculations"}, {"formula": "Si", "share_of_atoms": 0.167}], "energy_above_that_mixture_meV_per_atom": 101}, "structure": {"cell": {"a": 2.734, "b": 3.537, "c": 7.402}, "sites": [["Cu", "4i", 0, 0, 0.3329], ["Si", "2a", 0, 0, 0]], "relaxed_in": "r²SCAN", "before_relaxation": {"source": "a calculated one from the Alexandria database", "space_group": "Immm", "cell": {"a": 2.777, "b": 3.575, "c": 7.474}, "sites": [["Cu", "4i", 0, 0, 0.3331], ["Si", "2a", 0, 0, 0]]}}, "notes_on_the_results": {"notes": ["Another structure of this formula, one from Alexandria in space group P-62m, lies 4 meV per atom below the crystal, which counts as a tie, and has nearly the same volume.", "No lower state came from starting with parallel spins."]}, "run_times": {"relaxation_and_ground_state": ["The learned potential PET-MAD, first guess at the structure, which DFT may not use (3 atoms): 17 s on 4 vCPUs (AMD EPYC).", "r²SCAN single point, 4 runs (3 atoms): from 4 s (240 k-points, spin-polarised) to 8 s (960 k-points, spin-polarised, light settings) on 4 vCPUs (AMD EPYC), summing to 23 s.", "r²SCAN relaxation (3 atoms, 1,125 k-points, 8 steps): 14 s on 4 vCPUs (AMD EPYC).", "r²SCAN relaxation (3 atoms, 6,000 k-points, 6 steps): 11 s on 16 vCPUs (AMD EPYC).", "r²SCAN single point with band energies (3 atoms, 1,176 k-points, bands at 915 k-points): 10 s on 4 vCPUs (AMD EPYC).", "Together these used 7.2 vCPU-minutes."]}}